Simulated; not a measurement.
{"series": "the O 1s line of O that is bonded to two Hf and one Si at an interface, from that of the amorphous SiO₂ there, by the stack", "what_changes": "the stack, and the atom's own place and strain", "about": "These values are gathered from the members' own records, and the series may have further members that aren't given here. A pair of members is compared in the methods that have both. The methods disagree on it if two put it in opposite orders, each by more than any stated margin, and it's otherwise too close to tell if one is within that margin. Signs are counted likewise. A percentage is null where the mean size is within the margin. Agreement between methods doesn't show that they're right.", "quantities": [{"quantity": "its shift, in eV", "methods_and_checks": [{"for": ["O122 in a stack of HfO₂/SiO₂ on Si(110), 1.0 Å into the amorphous SiO₂ from interface 2", "O127 in a stack of Al-doped HfO₂/SiO₂ on Si(001), 0.6 Å into the amorphous SiO₂ from interface 3", "O132 in a stack of Hf₀.₅Zr₀.₅O₂/SiO₂ on Si(001), 0.2 Å into the amorphous Hf₀.₅Zr₀.₅O₂ from interface 2", "O153 in a stack of HfO₂/SiO₂ on Si(001) (model 2), 1.3 Å into the amorphous SiO₂ from interface 2", "O160 in a stack of HfO₂/SiO₂ on Si(001) (model 2), 0.1 Å into the amorphous HfO₂ from interface 2", "O161 in a stack of Al-doped HfO₂/SiO₂ on Si(001), 1.4 Å into the amorphous HfO₂ from interface 2", "O163 in a stack of HfO₂/SiO₂ on Si(001) (model 2), 0.7 Å into the amorphous HfO₂ from interface 3", "O171 in a stack of HfO₂/nitrided SiO₂ on Si(001), 1.8 Å into the amorphous SiO₂ from interface 2", "O181 in a stack of HfO₂/SiO₂ on Si(110), at interface 3", "O186 in a stack of HfO₂/SiO₂ on Si(001), 0.4 Å into the amorphous SiO₂ from interface 3", "O187 in a stack of Hf₀.₅Zr₀.₅O₂/SiO₂ on Si(001), 0.5 Å into the amorphous SiO₂ from interface 3", "O231 in a stack of La-doped HfO₂/SiO₂ on Si(001), 1.0 Å into the amorphous HfO₂ from interface 2", "O235 in a stack of HfO₂/SiO₂ on Si(001), 0.1 Å into the amorphous HfO₂ from interface 3", "O235 in a stack of HfO₂/nitrided SiO₂ on Si(001), 0.5 Å into the amorphous HfO₂ from interface 3", "O243 in a stack of HfO₂/SiO₂ on Si(110), 0.5 Å into the amorphous HfO₂ from interface 2", "O253 in a stack of La-doped HfO₂/SiO₂ on Si(001), 0.4 Å into the amorphous SiO₂ from interface 2", "O262 in a stack of HfO₂/SiO₂ on Si(001) (model 2), 0.1 Å into the amorphous SiO₂ from interface 3", "O287 in a stack of HfO₂/nitrided SiO₂ on Si(001), 0.2 Å into the amorphous SiO₂ from interface 3"], "about": "XPS binding energies by ΔSCF in VASP 6.6.1, with plane waves to 420 eV and PAW potentials, in the screened hybrid HSE06, the meta-GGA r²SCAN and the GGA PBEsol, each self-consistent. A binding energy is the total energy with one core electron taken from one atom, less the ground state's, with the atoms held. The valence electrons relax about the hole. The hole is spherical and has no spin, and the other core electrons are frozen, so there are no multiplets, spin–orbit splittings, satellites or widths. The structures were relaxed beforehand in our DFT code's HSE06. The runs have the one k-point (¼, ¼, ¼). The electron leaves the cell, and the hole's periodic images are removed by this study's own solution of Komsa and Pasquarello's model, with the layers' calculated optical permittivities. That leaves a lone hole at its nearest interface, with the thick layer on each side going on for ever, and with any layer of under 8.5 Å between them as it is. No layer has free carriers. Each binding energy is calculated as a difference from the same line in a gas, and put on an absolute scale by the measured O 1s at 539.9 eV in H₂O (as given in Huang, J. Chem. Theory Comput., 20, 7990, 2024). A shift uses no measured value. The valence edge of Si is its bulk's, at the layer's middle in the clean stack, in each functional's own bands, and a crystal's includes spin–orbit coupling. Its distance from this cell's last filled level is our DFT code's, with r²SCAN's for PBEsol. A measurement from the Fermi level is higher by that level's height over the edge. Against measurements, this study's HSE06 values (r²SCAN's at metals) were off on average by 0.32 eV (28.4%) in 55 shifts of atoms at interfaces or defects (with the right sign in 50 of the 51 of 0.3 eV or more), 0.33 eV (12.1%) in 16 shifts between layers (with the right sign in 16 of the 16 of 0.3 eV or more) and 0.42 eV (42% of a typical shift of 1 eV) in 38 lines counted from another element's or from a metal's Fermi level. Our marks are 25% with nine right signs in ten for each of the first two groups, and 0.5 eV for the third. By those, the first misses. Without GeO₂'s values, whose miss led us to change Ge's PAW file, the first group was 0.29 eV (26.6%) off, and the first misses. 49 more measured values have no calculated one. A measured peak's assignment to a bonding is itself often inferred, and some were measured on another shell, as Ga's and Ge's 3d. Of the shifts in the first two groups, O's 12 were 0.50 eV (32.1%) off. As a test of the frozen core, HSE06's shifts between gas molecules were set against all-electron ΔSCF in PySCF: O 1s was, on average over 15 shifts, 0.02 eV (1%) off. Each value is one atom's, in one small model, and atoms of one bonding differ by a few tenths of an eV in a glass. The core is frozen but for the hole."}, {"for": ["O186 in a stack of HfO₂/SiO₂ on Si₀.₅Ge₀.₅(001), 0.4 Å into the amorphous SiO₂ from interface 3", "O235 in a stack of HfO₂/SiO₂ on Si₀.₅Ge₀.₅(001), 0.1 Å into the amorphous HfO₂ from interface 3"], "about": "XPS binding energies by ΔSCF in VASP 6.6.1, with plane waves to 420 eV and PAW potentials, in the screened hybrid HSE06, the meta-GGA r²SCAN and the GGA PBEsol, each self-consistent. A binding energy is the total energy with one core electron taken from one atom, less the ground state's, with the atoms held. The valence electrons relax about the hole. The hole is spherical and has no spin, and the other core electrons are frozen, so there are no multiplets, spin–orbit splittings, satellites or widths. The structures were relaxed beforehand in our DFT code's HSE06. The runs have the one k-point (¼, ¼, ¼). The electron leaves the cell, and the hole's periodic images are removed by this study's own solution of Komsa and Pasquarello's model, with the layers' calculated optical permittivities. That leaves a lone hole at its nearest interface, with the thick layer on each side going on for ever, and with any layer of under 8.5 Å between them as it is. No layer has free carriers. Each binding energy is calculated as a difference from the same line in a gas, and put on an absolute scale by the measured O 1s at 539.9 eV in H₂O (as given in Huang, J. Chem. Theory Comput., 20, 7990, 2024). A shift uses no measured value. The valence edge of Si₀.₅Ge₀.₅ is its bulk's, at the layer's middle in the clean stack, in each functional's own bands, and a crystal's includes spin–orbit coupling. Its distance from this cell's last filled level is our DFT code's, with r²SCAN's for PBEsol. A measurement from the Fermi level is higher by that level's height over the edge. Against measurements, this study's HSE06 values (r²SCAN's at metals) were off on average by 0.32 eV (28.4%) in 55 shifts of atoms at interfaces or defects (with the right sign in 50 of the 51 of 0.3 eV or more), 0.33 eV (12.1%) in 16 shifts between layers (with the right sign in 16 of the 16 of 0.3 eV or more) and 0.42 eV (42% of a typical shift of 1 eV) in 38 lines counted from another element's or from a metal's Fermi level. Our marks are 25% with nine right signs in ten for each of the first two groups, and 0.5 eV for the third. By those, the first misses. Without GeO₂'s values, whose miss led us to change Ge's PAW file, the first group was 0.29 eV (26.6%) off, and the first misses. 49 more measured values have no calculated one. A measured peak's assignment to a bonding is itself often inferred, and some were measured on another shell, as Ga's and Ge's 3d. Of the shifts in the first two groups, O's 12 were 0.50 eV (32.1%) off. As a test of the frozen core, HSE06's shifts between gas molecules were set against all-electron ΔSCF in PySCF: O 1s was, on average over 15 shifts, 0.02 eV (1%) off. Each value is one atom's, in one small model, and atoms of one bonding differ by a few tenths of an eV in a glass. The core is frozen but for the hole."}, {"for": ["O186 in a stack of HfO₂/SiO₂ on Si₀.₇₅Ge₀.₂₅(001), 0.4 Å into the amorphous SiO₂ from interface 3", "O235 in a stack of HfO₂/SiO₂ on Si₀.₇₅Ge₀.₂₅(001), 0.1 Å into the amorphous HfO₂ from interface 3"], "about": "XPS binding energies by ΔSCF in VASP 6.6.1, with plane waves to 420 eV and PAW potentials, in the screened hybrid HSE06, the meta-GGA r²SCAN and the GGA PBEsol, each self-consistent. A binding energy is the total energy with one core electron taken from one atom, less the ground state's, with the atoms held. The valence electrons relax about the hole. The hole is spherical and has no spin, and the other core electrons are frozen, so there are no multiplets, spin–orbit splittings, satellites or widths. The structures were relaxed beforehand in our DFT code's HSE06. The runs have the one k-point (¼, ¼, ¼). The electron leaves the cell, and the hole's periodic images are removed by this study's own solution of Komsa and Pasquarello's model, with the layers' calculated optical permittivities. That leaves a lone hole at its nearest interface, with the thick layer on each side going on for ever, and with any layer of under 8.5 Å between them as it is. No layer has free carriers. Each binding energy is calculated as a difference from the same line in a gas, and put on an absolute scale by the measured O 1s at 539.9 eV in H₂O (as given in Huang, J. Chem. Theory Comput., 20, 7990, 2024). A shift uses no measured value. The valence edge of Si₀.₇₅Ge₀.₂₅ is its bulk's, at the layer's middle in the clean stack, in each functional's own bands, and a crystal's includes spin–orbit coupling. Its distance from this cell's last filled level is our DFT code's, with r²SCAN's for PBEsol. A measurement from the Fermi level is higher by that level's height over the edge. Against measurements, this study's HSE06 values (r²SCAN's at metals) were off on average by 0.32 eV (28.4%) in 55 shifts of atoms at interfaces or defects (with the right sign in 50 of the 51 of 0.3 eV or more), 0.33 eV (12.1%) in 16 shifts between layers (with the right sign in 16 of the 16 of 0.3 eV or more) and 0.42 eV (42% of a typical shift of 1 eV) in 38 lines counted from another element's or from a metal's Fermi level. Our marks are 25% with nine right signs in ten for each of the first two groups, and 0.5 eV for the third. By those, the first misses. Without GeO₂'s values, whose miss led us to change Ge's PAW file, the first group was 0.29 eV (26.6%) off, and the first misses. 49 more measured values have no calculated one. A measured peak's assignment to a bonding is itself often inferred, and some were measured on another shell, as Ga's and Ge's 3d. Of the shifts in the first two groups, O's 12 were 0.50 eV (32.1%) off. As a test of the frozen core, HSE06's shifts between gas molecules were set against all-electron ΔSCF in PySCF: O 1s was, on average over 15 shifts, 0.02 eV (1%) off. Each value is one atom's, in one small model, and atoms of one bonding differ by a few tenths of an eV in a glass. The core is frozen but for the hole."}], "members": [{"member": "O122 in a stack of HfO₂/SiO₂ on Si(110), 1.0 Å into the amorphous SiO₂ from interface 2", "HSE06": -0.84, "r²SCAN": -0.91, "PBEsol": -0.83}, {"member": "O127 in a stack of Al-doped HfO₂/SiO₂ on Si(001), 0.6 Å into the amorphous SiO₂ from interface 3", "HSE06": -0.28, "r²SCAN": -0.34, "PBEsol": -0.31}, {"member": "O132 in a stack of Hf₀.₅Zr₀.₅O₂/SiO₂ on Si(001), 0.2 Å into the amorphous Hf₀.₅Zr₀.₅O₂ from interface 2", "HSE06": -0.88, "r²SCAN": -0.94, "PBEsol": -0.89}, {"member": "O153 in a stack of HfO₂/SiO₂ on Si(001) (model 2), 1.3 Å into the amorphous SiO₂ from interface 2", "note": "The disorder of so small a cell leaves a built-in field of about 0.6 V/nm in the film, in HSE06, which shifts its levels with depth.", "HSE06": -0.43, "r²SCAN": -0.47, "PBEsol": -0.46}, {"member": "O160 in a stack of HfO₂/SiO₂ on Si(001) (model 2), 0.1 Å into the amorphous HfO₂ from interface 2", "note": "The disorder of so small a cell leaves a built-in field of about 0.6 V/nm in the film, in HSE06, which shifts its levels with depth.", "HSE06": -0.43, "r²SCAN": -0.5, "PBEsol": -0.48}, {"member": "O161 in a stack of Al-doped HfO₂/SiO₂ on Si(001), 1.4 Å into the amorphous HfO₂ from interface 2", "HSE06": -0.14, "r²SCAN": -0.21, "PBEsol": -0.22}, {"member": "O163 in a stack of HfO₂/SiO₂ on Si(001) (model 2), 0.7 Å into the amorphous HfO₂ from interface 3", "note": "The disorder of so small a cell leaves a built-in field of about 0.6 V/nm in the film, in HSE06, which shifts its levels with depth.", "HSE06": -1.36, "r²SCAN": -1.36, "PBEsol": -1.27}, {"member": "O171 in a stack of HfO₂/nitrided SiO₂ on Si(001), 1.8 Å into the amorphous SiO₂ from interface 2", "HSE06": -0.96, "r²SCAN": -0.98, "PBEsol": -0.92}, {"member": "O181 in a stack of HfO₂/SiO₂ on Si(110), at interface 3", "HSE06": -0.43, "r²SCAN": -0.46, "PBEsol": -0.39}, {"member": "O186 in a stack of HfO₂/SiO₂ on Si(001), 0.4 Å into the amorphous SiO₂ from interface 3", "HSE06": -0.33, "r²SCAN": -0.39, "PBEsol": -0.36}, {"member": "O186 in a stack of HfO₂/SiO₂ on Si₀.₅Ge₀.₅(001), 0.4 Å into the amorphous SiO₂ from interface 3", "HSE06": -0.37, "r²SCAN": -0.43, "PBEsol": -0.4}, {"member": "O186 in a stack of HfO₂/SiO₂ on Si₀.₇₅Ge₀.₂₅(001), 0.4 Å into the amorphous SiO₂ from interface 3", "HSE06": -0.32, "r²SCAN": -0.38, "PBEsol": -0.34}, {"member": "O187 in a stack of Hf₀.₅Zr₀.₅O₂/SiO₂ on Si(001), 0.5 Å into the amorphous SiO₂ from interface 3", "HSE06": -0.15, "r²SCAN": -0.22, "PBEsol": -0.21}, {"member": "O231 in a stack of La-doped HfO₂/SiO₂ on Si(001), 1.0 Å into the amorphous HfO₂ from interface 2", "HSE06": -1.06, "r²SCAN": -1.09, "PBEsol": -1.05}, {"member": "O235 in a stack of HfO₂/SiO₂ on Si(001), 0.1 Å into the amorphous HfO₂ from interface 3", "HSE06": -0.47, "r²SCAN": -0.53, "PBEsol": -0.51}, {"member": "O235 in a stack of HfO₂/SiO₂ on Si₀.₅Ge₀.₅(001), 0.1 Å into the amorphous HfO₂ from interface 3", "HSE06": -0.52, "r²SCAN": -0.58, "PBEsol": -0.56}, {"member": "O235 in a stack of HfO₂/SiO₂ on Si₀.₇₅Ge₀.₂₅(001), 0.1 Å into the amorphous HfO₂ from interface 3", "HSE06": -0.46, "r²SCAN": -0.52, "PBEsol": -0.5}, {"member": "O235 in a stack of HfO₂/nitrided SiO₂ on Si(001), 0.5 Å into the amorphous HfO₂ from interface 3", "HSE06": -0.16, "r²SCAN": -0.19, "PBEsol": -0.15}, {"member": "O243 in a stack of HfO₂/SiO₂ on Si(110), 0.5 Å into the amorphous HfO₂ from interface 2", "HSE06": -0.49, "r²SCAN": -0.54, "PBEsol": -0.49}, {"member": "O253 in a stack of La-doped HfO₂/SiO₂ on Si(001), 0.4 Å into the amorphous SiO₂ from interface 2", "HSE06": -0.46, "r²SCAN": -0.5, "PBEsol": -0.47}, {"member": "O262 in a stack of HfO₂/SiO₂ on Si(001) (model 2), 0.1 Å into the amorphous SiO₂ from interface 3", "note": "The disorder of so small a cell leaves a built-in field of about 0.6 V/nm in the film, in HSE06, which shifts its levels with depth.", "HSE06": -0.77, "r²SCAN": -0.81, "PBEsol": -0.74}, {"member": "O287 in a stack of HfO₂/nitrided SiO₂ on Si(001), 0.2 Å into the amorphous SiO₂ from interface 3", "HSE06": -0.26, "r²SCAN": -0.29, "PBEsol": -0.27}], "agreement": {"margin": 0.1, "all methods": {"on_each_member's_sign": {"agree": 22, "disagree": 0}, "on_each_pair's_order": {"agree": 168, "disagree": 0, "too_close_to_tell": 63}}, "r²SCAN against HSE06": {"on_each_member's_sign": {"agree": 22, "disagree": 0}, "on_each_pair's_order": {"agree": 172, "disagree": 0, "too_close_to_tell": 59}, "mean_difference": -0.0486, "mean_absolute_difference_as_percent_of_the_mean_size": 9.2, "mean_absolute_difference_in_changes_between_members_as_percent_of_their_mean_size": 6.0}, "PBEsol against HSE06": {"on_each_member's_sign": {"agree": 22, "disagree": 0}, "on_each_pair's_order": {"agree": 169, "disagree": 0, "too_close_to_tell": 62}, "mean_difference": -0.0114, "mean_absolute_difference_as_percent_of_the_mean_size": 6.1, "mean_absolute_difference_in_changes_between_members_as_percent_of_their_mean_size": 12.3}}}]}